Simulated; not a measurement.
{"formula": "MnAu5Zn4", "space_group": "P4/mmm", "property": "relaxed structure and formation energy", "method": {"name": "r²SCAN", "program": "dft", "known_error": "On magnetic metals in our tests, it missed measured formation enthalpies by 0.08 eV per atom and volumes by 2% on average. Its competing phases and elements may have used any of our builds. Put on one zero, their energies agreed within 0.13 meV per atom in nine of ten, but about one magnetic run in fifty ended in another state."}, "notes": ["A learned potential took the relaxation's first steps, and DFT finished it. No distortion of lower symmetry was looked for, except any that an order of spins or orbitals brings, so the crystal may be unstable against one.", "The values with spin–orbit coupling rest on a further run, with no atom moved and the spins started along c. All the others leave it out.", "The hull is built from a list of measured and predicted phases of these elements, in the same method. Most of those were relaxed by a learned potential and then loosely by DFT, which in a few left the potential's cell as it was.", "In our tests the cohesive energies of 22 transition metals missed by 0.4 eV per atom on average, and a compound carries its elements' errors in proportion.", "The states at the Fermi level are averaged over about 0.1 eV.", "A label such as Au1 counts that element's sites, in the structure's order.", "The formation energy is relative to antiferromagnetic δ-Mn (lower in r²SCAN than its usual form), fcc Au and hcp Zn.", "Our list of phases has no other structure of this formula, so none was compared.", "r²SCAN can give a metal moments that are too large, or that the real one lacks, and can choose the wrong order."], "caution": "Some of these results are doubtful; see the notes after them.", "values": {"formation_energy_eV_per_atom": -0.244, "energy_above_hull_meV_per_atom": 11, "cohesive_energy_eV_per_atom": 2.87, "band_gap_eV": 0.0, "states_at_fermi_level_per_eV_per_atom": 0.28, "unenhanced_sommerfeld_coefficient_mJ_per_K2_per_mol_of_atoms": 0.65, "density_g_per_cm3": 13.68, "volume_Å3_per_atom": 15.79, "magnetic_order": "ferromagnetic", "kind_of_order_is_decided_in_this_method": false, "net_moment_μB_per_formula_unit": 4.32, "formation_energy_with_spin_orbit_eV_per_atom": -0.252, "band_gap_with_spin_orbit_eV": 0.0, "states_at_fermi_level_with_spin_orbit_per_eV_per_atom": 0.28, "dimensions_of_bonding": 3, "is_polar": false, "nearest_neighbours_Å": {"Au–Zn": 2.72, "Mn–Au": 2.78}, "neighbours": {"Mn": "8 Au at 2.78 Å, 4 Mn at 3.15 Å and 2 Zn at 3.23 Å", "Au1": "8 Zn at 2.73 Å and 6 Au (2 at 3.14 and 4 at 3.15 Å)", "Au2": "4 Zn at 2.72 Å, 4 Mn at 2.78 Å and 5 Au (1 at 3.14 and 4 at 3.15 Å)", "Au3": "8 Zn (4 at 2.72 and 4 at 2.73 Å) and 6 Au (2 at 3.14 and 4 at 3.15 Å)", "Zn1": "8 Au (4 at 2.72 and 4 at 2.73 Å), 5 Zn at 3.15 Å and 1 Mn at 3.23 Å", "Zn2": "8 Au (4 at 2.72 and 4 at 2.73 Å) and 6 Zn at 3.15 Å"}, "lowest_mixture_of_other_formulas": [{"formula": "AuZn", "space_group": "P2_13", "share_of_atoms": 0.8, "formation_energy_eV_per_atom": -0.232, "structure_is_by_analogy": true}, {"formula": "MnAu", "space_group": "P4/mmm", "share_of_atoms": 0.2, "formation_energy_eV_per_atom": -0.345, "structure_is_from": "the Materials Project"}], "energy_above_that_mixture_meV_per_atom": 11}, "structure": {"cell": {"a": 3.152, "c": 15.901}, "sites": [["Mn", "1a", 0, 0, 0], ["Au", "1d", 0.5, 0.5, 0.5], ["Au", "2h", 0.5, 0.5, 0.105], ["Au", "2h", 0.5, 0.5, 0.3023], ["Zn", "2g", 0, 0, 0.2028], ["Zn", "2g", 0, 0, 0.4009]], "relaxed_in": "r²SCAN", "before_relaxation": {"source": "a calculated one from the Alexandria database", "space_group": "P4/mmm", "cell": {"a": 3.213, "c": 15.794}, "sites": [["Mn", "1a", 0, 0, 0], ["Au", "1d", 0.5, 0.5, 0.5], ["Au", "2h", 0.5, 0.5, 0.1016], ["Au", "2h", 0.5, 0.5, 0.301], ["Zn", "2g", 0, 0, 0.1998], ["Zn", "2g", 0, 0, 0.4006]]}}, "notes_on_the_results": {"notes": ["The AuZn in the mixture lies 10 meV per atom below a measured form, which is in space group Pm-3m (COD 1510322).", "The magnetic order is undecided, since the lowest states are too close to rank with confidence."]}, "run_times": {"relaxation_and_ground_state": ["The learned potential PET-OMat, first guess at the structure, which DFT may not use (10 atoms): 10 s on 4 vCPUs (AMD EPYC).", "r²SCAN single point, 5 runs (10 atoms, spin-polarised): from 13 s (50 k-points) to 26 s (512 k-points, light settings) on 4 vCPUs, summing to 1.7 min.", "r²SCAN single point, 8 runs (spin-polarised): from 13 s (10 atoms, 576 k-points) to 77 s (40 atoms, 128 k-points, light settings) on 16 vCPUs, summing to 3.5 min.", "r²SCAN relaxation, 2 runs (288 k-points, spin-polarised): 18 s (10 atoms, 6 steps) and 46 s (20 atoms, 5 steps) on 16 vCPUs (AMD EPYC).", "r²SCAN single point (20 atoms, 288 k-points, spin-polarised): 2.2 min on 16 vCPUs (AMD EPYC).", "r²SCAN relaxation (20 atoms, 288 k-points, spin-polarised, 6 steps): 12 min on 16 vCPUs (AMD EPYC).", "r²SCAN single point with band energies (10 atoms, 576 k-points, bands at 162 k-points, spin-polarised): 15 s on 16 vCPUs (AMD EPYC).", "r²SCAN single point with density of states (10 atoms, 162 k-points, 1,296-point k-mesh for the density of states, spin-polarised): 16 s on 16 vCPUs (AMD EPYC).", "r²SCAN+SOC single point with density of states (10 atoms, 162 k-points, 1,296-point k-mesh for the density of states): 32 s on 16 vCPUs (AMD EPYC).", "Together these used 5.4 vCPU-hours."]}}